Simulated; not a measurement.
{"molecule": "W(PF3)2", "what": "How bis(trifluorophosphine)tungsten ionises, takes up an electron and breaks into ions, in the gas", "formula": "F6P2W", "ligands": {"PF3": "trifluorophosphine"}, "about": "Each species is calculated as one molecule in vacuum, in its lowest form found. Molecules are chosen to fill series, and some have never been made.", "series": ["The ions of M(PF3)2, in the gas", "The ions of WL2 (L neutral), in the gas", "The ions of W(PF3)ₙ, in the gas", "Ions by the loss of PF3 from M(PF3)2, in the gas", "Ions by the loss of L from WL2 (L neutral), in the gas", "Ions by the loss of PF3 from W(PF3)ₙ, in the gas"], "method": {"program": "PySCF 2.15.1, with density fitting. Our own code converges most of its orbitals, by direct minimisation, moves the atoms, and does some of its sums in a faster order.", "structures": "Relaxed in ωB97X-D3(BJ) and def2-TZVP (def2-SVP on C and H past 12 atoms), with core potentials beyond Kr, and with diffuse s and p functions for an anion. Differences of its forces gave the harmonic vibrations. Hirshfeld's charges and spins rest on spherical, spin-restricted Hartree–Fock atoms in their ground configurations, with fractional fillings.", "search": "A neutral's shapes, conformers and spins were searched with the learned potential OrbMol-v2, and then with DFT. Each ion was relaxed in its likely spins, first in def2-SVP, from the neutral's structure, from forms that the potential proposed and, with up to 8 atoms, from stretched and bent ones. It's the lowest form that any start reached, even if its bonds changed. Other isomers weren't searched for, and may lie lower.", "energies": "Differences of single points on those structures, with all electrons and scalar relativity (X2C), in x2c-TZVPPall with diffuse s, p and d functions (on H, x2c-TZVPall with a diffuse s). Each electronic state is the lowest found in ωB97X-D3(BJ), and the other methods start from it. Open shells are unrestricted, and so is a singlet where that was found to lower it. The main method is ωB97M-V, whose VV10 term is added after convergence, and B2GP-PLYP is a double hybrid. Each species has the spin that is lowest in ωB97M-V, unless all three other functionals put another lower. PBE0, and r²SCAN more so, tend to spread a hole or an extra electron too widely, which makes such ions too stable. An anion counts only if it holds its electron, in ωB97M-V and at its own structure, since the energy of one that doesn't depends on the basis.", "shared_terms": "Every method's value includes the same spin–orbit shift, from two-component X2C with Boettger's screening, in a split-valence basis, with 30% exact and 70% non-collinear Slater exchange, whose spin part is scaled where a transition metal's spin would otherwise change. In tests that scaling itself lowered a state by up to 0.14 eV (2% of an ionisation energy), and which states had it isn't recorded. The shift can also miss much of a degenerate level's lowering, which matters most in small radicals of heavy metals. Adiabatic values and thresholds are for 0 K, with the same unscaled zero-point energies. Vertical ones have none. An affinity is positive where the anion lies below the neutral.", "neutrals_whose_search_was_refined_in_PBE0-D3(BJ)_in_dft": ["W(PF3)2", "PF3"]}, "checks_against_measurements": ["On 24 measured vertical ionisation energies of transition metals' compounds (d⁰ and d¹⁰ halides and oxides, metallocenes and two carbonyls), ωB97M-V is off by a mean of 0.22 eV (2.3%), which passes the limit of 5% that was set beforehand, as do its trends. It had no case like this one, so this counts as unchecked.", "On 23 measured adiabatic ionisation energies of transition metals' compounds (small oxides, carbonyls, Cp compounds and three monofluorides), ωB97M-V is off by a mean of 0.22 eV (2.9%), which passes the limit of 5% that was set beforehand, as do its trends. It had no case like this one, so this counts as unchecked.", "On 36 measured adiabatic electron affinities of transition metals' compounds (mostly oxides and carbonyls, with only two halides), ωB97M-V is off by a mean of 0.20 eV (9.8%), which passes the limit of 12% that was set beforehand, as do its trends. It had no case like this one, so this counts as unchecked.", "On 14 measured vertical detachment energies (two thirds of them of metal halides' closed-shell anions), ωB97M-V is off by a mean of 0.13 eV (2.7%), but that is too few to judge. It gave no value for 1 more. Its mean signed error is -2.0%, and its largest is 0.22 eV. Its differences between related molecules are 17% off, and 5 of the 5 that are clearly not zero have the right sign. The other methods' mean errors are PBE0-D3(BJ) 11.1% on 14, r²SCAN-D4 15.0% on 14, B2GP-PLYP-D3(BJ) 5.4% on 14, CCSD(T) 1.2% on 14.", "On 16 measured thresholds of dissociative ionisation (of halomethanes, three hydrides and three carbonyls), ωB97M-V is off by a mean of 0.25 eV (2.1%), which passes the limit of 3% that was set beforehand, as do its trends. It had no case like this one, so this counts as unchecked.", "Vertical affinities and the other thresholds have no check of their own."], "check_of_the_search": "120 of these molecules, of up to 25 atoms, were drawn at random and calculated again from other starts, with twice the search. Of 63 main-group ones, 59 kept their ionisation energies and adiabatic affinity within 0.05 eV (about 0.5% of an ionisation energy), and in 1 a value changed by over 0.2 eV or only one search found the ion. Of 57 with a transition metal, 54 kept their ionisation energies and adiabatic affinity within 0.05 eV (about 0.5% of an ionisation energy), and in none a value changed by over 0.2 eV or only one search found the ion.", "check_in_a_second_code": "Psi4 1.11 repeated ωB97M-V's single points for 56 small molecules drawn at random, from its own first guess and with no search for the electronic state. Of 99 adiabatic ionisation energies and affinities, 88 agree within 0.02 eV (about 0.2% of an ionisation energy, or 1% of an affinity), and 9 differ by over 0.1 eV. In 8 of those Psi4's total energies are the higher, as they would be if it stopped in a higher state. The median difference is 0.3 meV. ", "doubts": ["Some of these results are doubtful; see the notes after them."], "ionisation": {"vertical_ionisation_energy": {"eV": {"ωB97M-V": 7.63, "PBE0-D3(BJ)": 7.69, "r²SCAN-D4": 7.68, "B2GP-PLYP-D3(BJ)": 7.88}, "agreement": "They agree on its sign, and span 0.25 eV (3% of ωB97M-V's).", "of_which_eV": {"spin–orbit": 0.02}}, "adiabatic_ionisation_energy": {"eV": {"ωB97M-V": 7.01, "PBE0-D3(BJ)": 7.08, "r²SCAN-D4": 7.14, "B2GP-PLYP-D3(BJ)": 7.25}, "agreement": "They agree on its sign, and span 0.24 eV (3% of ωB97M-V's).", "of_which_eV": {"zero-point": 0.02, "spin–orbit": 0.04}}, "the_ion's_relaxation_from_the_neutral's_structure_in_ωB97M-V_eV": -0.67, "the_orbital_that_is_emptied_in_ωB97M-V": {"percent_on": {"W 5d": 76, "P 3p": 12, "F 2p": 6, "beyond the free atoms' filled and partly filled shells": 4}, "rms_radius_Å": 1.6, "without_that_electron_it_is_a": "quartet"}}, "attachment": {"vertical_electron_affinity": {"eV": {"ωB97M-V": 1.8, "PBE0-D3(BJ)": 1.81, "r²SCAN-D4": 1.83, "B2GP-PLYP-D3(BJ)": 1.83}, "agreement": "They agree on its sign, and span 0.03 eV (2% of ωB97M-V's).", "of_which_eV": {"spin–orbit": 0.11}}, "adiabatic_electron_affinity": {"eV": {"ωB97M-V": 1.97, "PBE0-D3(BJ)": 2.07, "r²SCAN-D4": 2.12, "B2GP-PLYP-D3(BJ)": 2.15}, "agreement": "They agree on its sign, and span 0.18 eV (9% of ωB97M-V's).", "of_which_eV": {"zero-point": 0.03, "spin–orbit": 0.05}}, "anion's_vertical_detachment_energy": {"eV": {"ωB97M-V": 2.28, "PBE0-D3(BJ)": 2.36, "r²SCAN-D4": 2.36, "B2GP-PLYP-D3(BJ)": 2.47}, "agreement": "They agree on its sign, and span 0.19 eV (8% of ωB97M-V's).", "of_which_eV": {"spin–orbit": 0.04}}, "the_ion's_relaxation_from_the_neutral's_structure_in_ωB97M-V_eV": -0.2, "the_extra_electron's_orbital_in_the_relaxed_anion_in_ωB97M-V": {"percent_on": {"W 5d": 82, "P 3p": 11, "F 2p": 4}, "rms_radius_Å": 1.6, "without_that_electron_it_is_a": "triplet"}}, "breaking": {"a_threshold_is": "The least energy that an electron has to bring, for two parts at rest in their lowest forms. An ion can appear later than that, since no barrier or rate of breaking is calculated, and attachment happens only at the molecule's resonances, which aren't calculated either. A negative threshold means that the step gives out energy. To break a bond into neutrals or an ion pair, an electron usually has to excite the molecule first, which can take several eV more than the energy given. Only the breaks that are listed were calculated, and another, such as one within a ligand or the loss of H2 or HX, may need less.", "breaks": [{"parts": [{"species": "W(PF3)", "name": "(trifluorophosphine)tungsten", "spins": {"W(PF3)": "quintet", "W(PF3)⁺": "sextet", "W(PF3)⁻": "doublet"}, "in_ωB97M-V_eV": {"adiabatic ionisation energy": 6.7, "adiabatic electron affinity": 1.57}}, {"species": "PF3", "name": "phosphorus trifluoride", "spins": {"PF3": "singlet", "PF3⁺": "doublet", "PF3⁻": "doublet"}, "in_ωB97M-V_eV": {"adiabatic ionisation energy": 11.4, "adiabatic electron affinity": -0.36}}], "thresholds": [{"bond dissociation energy at 0 K": "W(PF3)2 → W(PF3) + PF3", "eV": {"ωB97M-V": 1.66, "PBE0-D3(BJ)": 1.75, "r²SCAN-D4": 1.81, "B2GP-PLYP-D3(BJ)": 2.04}, "agreement": "They agree on its sign, and span 0.38 eV (23% of ωB97M-V's).", "of_which_eV": {"zero-point": -0.08, "spin–orbit": -0.26}}, {"dissociative ionisation": "e⁻ + W(PF3)2 → W(PF3)⁺ + PF3 + 2 e⁻", "eV": {"ωB97M-V": 8.36, "PBE0-D3(BJ)": 8.62, "r²SCAN-D4": 8.77, "B2GP-PLYP-D3(BJ)": 8.89}, "agreement": "They agree on its sign, and span 0.53 eV (6% of ωB97M-V's).", "of_which_eV": {"zero-point": -0.05, "spin–orbit": 0.1}, "dissociation_energy_of_W(PF3)2⁺_into_these_in_ωB97M-V_eV": 1.36}, {"dissociative ionisation": "e⁻ + W(PF3)2 → W(PF3) + PF3⁺ + 2 e⁻", "eV": {"ωB97M-V": 13.06, "PBE0-D3(BJ)": 12.93, "r²SCAN-D4": 12.84, "B2GP-PLYP-D3(BJ)": 13.29}, "agreement": "They agree on its sign, and span 0.45 eV (3% of ωB97M-V's).", "of_which_eV": {"zero-point": -0.05, "spin–orbit": -0.26}, "dissociation_energy_of_W(PF3)2⁺_into_these_in_ωB97M-V_eV": 6.06}, {"dissociative attachment": "e⁻ + W(PF3)2 → W(PF3)⁻ + PF3", "eV": {"ωB97M-V": 0.09, "PBE0-D3(BJ)": 0.46, "r²SCAN-D4": 0.49, "B2GP-PLYP-D3(BJ)": 0.32}, "agreement": "They agree on its sign, and span 0.40 eV (444% of ωB97M-V's).", "of_which_eV": {"zero-point": -0.1, "spin–orbit": -0.22}, "dissociation_energy_of_W(PF3)2⁻_into_these_in_ωB97M-V_eV": 2.06}, {"dissociative attachment": "e⁻ + W(PF3)2 → W(PF3) + PF3⁻", "eV": {"ωB97M-V": 2.03, "PBE0-D3(BJ)": 1.95, "r²SCAN-D4": 1.98, "B2GP-PLYP-D3(BJ)": 2.38}, "agreement": "They agree on its sign, and span 0.43 eV (21% of ωB97M-V's).", "of_which_eV": {"zero-point": -0.16, "spin–orbit": -0.26}, "dissociation_energy_of_W(PF3)2⁻_into_these_in_ωB97M-V_eV": 4.0}, {"ion pair": "e⁻ + W(PF3)2 → W(PF3)⁺ + PF3⁻ + e⁻", "eV": {"ωB97M-V": 8.72, "PBE0-D3(BJ)": 8.83, "r²SCAN-D4": 8.93, "B2GP-PLYP-D3(BJ)": 9.23}, "agreement": "They agree on its sign, and span 0.51 eV (6% of ωB97M-V's).", "of_which_eV": {"zero-point": -0.13, "spin–orbit": 0.1}}]}], "notes": ["In ωB97M-V the lowest dissociative ionisation here is e⁻ + W(PF3)2 → W(PF3)⁺ + PF3 + 2 e⁻, at 8.36 eV. It's the lowest in the other methods too.", "In ωB97M-V the lowest dissociative attachment here is e⁻ + W(PF3)2 → W(PF3)⁻ + PF3, at 0.09 eV. It's the lowest in the other methods too."]}, "structures": [{"species": "W(PF3)2", "spin": "triplet", "⟨S²⟩_in_ωB97M-V": 2.01, "spins_relaxed": ["singlet", "triplet"], "electronic_energies_of_other_low_spins_over_this_one_eV": {"singlet": {"ωB97M-V": 0.22, "PBE0-D3(BJ)": 0.23, "r²SCAN-D4": 0.14, "B2GP-PLYP-D3(BJ)": 0.17, "note": "This is a mixture of spins (⟨S²⟩ is 0.79 in ωB97M-V), so the pure singlet's gap may differ much."}}, "in_ωB97X-D3(BJ)": {"parts": [{"part": "W", "count": 1, "Hirshfeld_charge_e": 0.19, "Hirshfeld_spin": 1.81}, {"part": "PF3", "count": 2, "distances_Å": {"W–P": 2.208}, "Hirshfeld_charge_e": -0.09, "Hirshfeld_spin": 0.1}], "angles_degrees": {"P–W–P": [79]}, "zero_point_energy_eV": 0.58, "atoms_Å": "W 0.000 0.000 0.000; F -2.050 1.189 2.274; P -0.541 0.893 1.946; F 0.011 2.332 2.309; F -0.178 0.238 3.329; F 0.429 -2.446 2.154; P -0.582 -1.800 1.139; F -1.845 -1.853 2.075; F -0.920 -3.131 0.350"}}, {"species": "W(PF3)2⁺", "spin": "quartet", "⟨S²⟩_in_ωB97M-V": 3.76, "spins_relaxed": ["doublet", "quartet", "sextet"], "electronic_energies_of_other_low_spins_over_this_one_eV": {"sextet": {"ωB97M-V": 0.07, "PBE0-D3(BJ)": 0.1, "r²SCAN-D4": 0.18, "B2GP-PLYP-D3(BJ)": 0.18}, "doublet": {"ωB97M-V": 0.57, "PBE0-D3(BJ)": 0.63, "r²SCAN-D4": 0.5, "B2GP-PLYP-D3(BJ)": 0.54, "note": "This is a mixture of spins (⟨S²⟩ is 1.59 in ωB97M-V), so the pure doublet's gap may differ much."}}, "starts_relaxed": {"by the learned potential": 42, "by DFT": 7}, "in_ωB97X-D3(BJ)": {"parts": [{"part": "W", "count": 1, "Hirshfeld_charge_e": 0.53, "Hirshfeld_spin": 2.7}, {"part": "PF3", "count": 2, "distances_Å": {"W–P": 2.304}, "Hirshfeld_charge_e": 0.24, "Hirshfeld_spin": 0.15}], "angles_degrees": {"P–W–P": [87]}, "zero_point_energy_eV": 0.602, "atoms_Å": "W 0.000 0.000 0.000; F -1.885 0.939 2.521; P -0.442 1.060 1.997; F -0.238 2.585 2.114; F 0.391 0.576 3.197; F 0.034 -2.344 2.301; P -0.726 -1.931 1.026; F -2.191 -1.916 1.500; F -0.699 -3.264 0.249"}}, {"species": "W(PF3)2⁻", "spin": "doublet", "⟨S²⟩_in_ωB97M-V": 0.77, "spins_relaxed": ["doublet", "quartet", "sextet"], "electronic_energies_of_other_low_spins_over_this_one_eV": {"quartet": {"ωB97M-V": 0.21, "PBE0-D3(BJ)": 0.21, "r²SCAN-D4": 0.23, "B2GP-PLYP-D3(BJ)": 0.34}}, "starts_relaxed": {"by the learned potential": 42, "by DFT": 7}, "in_ωB97X-D3(BJ)": {"parts": [{"part": "W", "count": 1, "Hirshfeld_charge_e": -0.2, "Hirshfeld_spin": 1.03}, {"part": "PF3", "count": 2, "distances_Å": {"W–P": 2.163}, "Hirshfeld_charge_e": -0.4, "Hirshfeld_spin": -0.01}], "angles_degrees": {"P–W–P": [83]}, "zero_point_energy_eV": 0.551, "atoms_Å": "W 0.000 0.000 0.000; F 0.289 2.901 1.648; P -0.053 1.329 1.705; F 0.913 1.073 2.983; F -1.352 1.574 2.624; F -1.229 2.922 -1.069; P -1.491 1.361 -0.775; F -2.162 1.108 -2.230; F -2.908 1.660 -0.072"}}], "notes_on_the_results": {"doubts": ["The sextet of W(PF3)2⁺ lies too close to its quartet to be sure of its spin.", "The methods disagree on the spin of W(PF3): the septet is lower in ωB97M-V, by up to 0.08 eV. The relaxed W(PF3) is taken as the quintet in every method.", "The triplet of W(PF3) lies too close to its quintet to be sure of its spin.", "The methods disagree on the spin of W(PF3)⁻: the quartet is lower in PBE0-D3(BJ), by up to 0.03 eV. The relaxed W(PF3)⁻ is taken as the doublet in every method.", "In the reference determinant of B2GP-PLYP-D3(BJ), W(PF3)⁻ is a mixture of spins (⟨S²⟩ is 1.01, against 0.75 for a pure doublet), which makes B2GP-PLYP-D3(BJ) less sure.", "In ωB97M-V, W(PF3)2⁻ at the neutral's structure is a mixture of spins (⟨S²⟩ is 1.40, against 0.75 for a pure doublet), and no energy is corrected for that."]}, "run_times": ["ωB97X-D3(BJ) relaxations of a neutral species, with its vibrations, and its single points in four functionals and with spin–orbit coupling, and its ions at that structure, its Hartree–Fock orbitals and its dipole in small fields, in PySCF, 2 runs (5 to 9 atoms): 2,051 to 2,653 s each on 8 vCPUs (AMD EPYC).", "search over the ions' shapes, conformers and spins, with the learned potential OrbMol-v2, 3 runs (4 to 9 atoms): 19 to 54 s each on 4 vCPUs (AMD EPYC).", "ωB97X-D3(BJ) relaxations of a cation, with its vibrations, and its single points in four functionals and with spin–orbit coupling, in PySCF, 2 runs (5 to 9 atoms): 336 to 2,652 s each on 8 vCPUs (AMD EPYC).", "ωB97X-D3(BJ) relaxations of an anion, with its vibrations, and its single points in four functionals and with spin–orbit coupling, in PySCF, 2 runs (5 to 9 atoms): 2,495 to 3,837 s each on 8 vCPUs (AMD EPYC).", "search over shapes, conformers and spins, with the learned potential OrbMol-v2 (5 atoms): 32 s on 4 vCPUs (AMD EPYC).", "ωB97X-D3(BJ) relaxations of a neutral species, with its vibrations, and its single points in four functionals and with spin–orbit coupling, and its ions at that structure, its Hartree–Fock orbitals and its dipole in small fields, in PySCF (4 atoms): 63 s on 4 vCPUs (AMD EPYC).", "ωB97X-D3(BJ) relaxations of a cation, with its vibrations, and its single points in four functionals and with spin–orbit coupling, in PySCF (4 atoms): 135 s on 4 vCPUs (AMD EPYC).", "ωB97X-D3(BJ) relaxations of an anion, with its vibrations, and its single points in four functionals and with spin–orbit coupling, in PySCF (4 atoms): 226 s on 4 vCPUs (AMD EPYC)."]}